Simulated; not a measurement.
{"material": "amorphous Tm₂O₃ on monolayer WS₂", "family": "amorphous insulators on monolayer channels", "design": {"channel": "WS2", "host": "Tm", "guest": null, "share": 0.3, "nitrogen": 0}, "what": "one periodic stack of amorphous Tm₂O₃ and monolayer WS₂, with two interfaces", "formula": "Tm44W12H8O70S24", "method": "A stack is periodic, with one perfect trigonal prismatic sheet of 12 formula units between the two faces of a film of the insulator. The film was melted and quenched alone by the learned potential PET-MAD, with every mass set to 25 u, and four hydrogens on each face, which extra anions balance (two H₂O in an oxide). Restraints kept it within 21 Å, the anions apart, and each hydrogen on an anion near its face. That potential, with D3's dispersion, laid the sheet on the film and set the stack's height. Then r²SCAN+rVV10 relaxed its atoms for up to about eight steps at Γ, and r²SCAN at one other k-point lined up the sheet and the film's middle by the potentials at their atoms. The insulator's edges are medians over 6 cells of the glass alone, which PET-MAD quenched and r²SCAN relaxed. They are from PBE0 with 1/ε∞ of exact exchange, in one snapshot of PET-MAD's zero-point and 300 K vibrations. The sheet is cut from the 2H crystal, as r²SCAN+rVV10 relaxes that. Its edges are the free sheet's in HSE06, each moved as spin–orbit coupling moves r²SCAN's. The code is our DFT code, but for the crystal, the spin–orbit shifts and the glass's ε∞, which are VASP's.", "check_against_measurements": {"summary": "This method failed its check, against 20 barriers for holes by photoemission on MoS₂ and WS₂ of one or more layers. A change of insulator was 1.31 eV off (root mean square), where 0.5 was allowed and predicting no change gives 1.28. The values were 1.0 eV off, and the worst, one each of TiO₂ and ZnO, 2.5 eV. Three changes of channel on silica were 0.95 eV off, against 0.57. Six conduction edges by internal photoemission were from 0.4 eV too low to 1.4 eV too high. These figures are from before hydrogen was tethered to the anions in the melt. The channel's gap, which the barrier for electrons subtracts, is unchecked, as are the density, the permittivity and the bonds.", "properties": {}}, "known_limit": "Where our DFT code holds a lanthanide's 4f shell in the core, it uses pslibrary's PAW files with an added f projector. That projector was set by agreement with VASP, so a repeat in VASP isn't wholly independent.", "caveats": ["The barriers rest on the dipoles of the film's faces, which the potential and the assumed amount of hydrogen set, and the standard errors leave that out. The potential feels no long-range field, and nothing keeps a film unpolarised. So a stack's barriers are for the film's middle, between faces whose own can differ by 2 eV. An insulator that is grown on a sheet may meet it quite differently, and its screening of the sheet's gap isn't included.", "A stack has a gap if r²SCAN gives it over 0.3 eV at its one k-point. The others are averaged in, and the mean is unsound if they are the majority.", "The learned potential treated Tm as Lu. DFT has Tm with its 4f shell in the core, so the edges leave out any 4f levels.", "By our own rule, a cell is partly crystallised if its cations' strongest Bragg peak is over half a perfect crystal's. Glassy ones have 0.15 to 0.4 of it, and some lie between.", "The hybrid's gaps of these glasses can miss those of real films by about 2 eV either way. Silica's is 9.9 eV against a measured 8.9 (Afanas'ev and Stesmans, 2000).", "The quick quench leaves defects in some films, such as molecules of water, or silicon with under four anions."], "this_stack": {"electron_barrier_ev": 2.711, "hole_barrier_ev": 0.855, "r2scan_gap_at_one_k_point_ev": 2.008}, "mean_of_all_stacks": {"electron_barrier_ev": 2.866, "hole_barrier_ev": 0.7, "percent_with_a_gap": 100.0}, "partly_crystallised": false, "strongest_bragg_peak_of_the_cations": 0.249, "closest_pair_across_without_hydrogen": {"atoms": "S–O", "angstrom": 2.84}, "hydrogens_on_no_anion": 0, "oxygens_with_two_or_more_hydrogens": 0, "quench_ps": 14.7, "structure_from_learned_potential": {"lattice_angstrom": [[10.97, 0.0, 0.0], [-5.485, 9.5, 0.0], [0.0, 0.0, 23.743]], "sites_fractional": [["W", 0.18, 0.6513, 0.0592], ["S", 0.8478, 0.3192, 0.9922], ["S", 0.8442, 0.3175, 0.1229], ["W", 0.3477, 0.9849, 0.0604], ["S", 0.0137, 0.6528, 0.9934], ["S", 0.0135, 0.6501, 0.1254], ["W", 0.1821, 0.1522, 0.0616], ["S", 0.8487, 0.8187, 0.994], ["S", 0.8457, 0.8165, 0.1239], ["W", 0.347, 0.4858, 0.06], ["S", 0.0172, 0.1519, 0.9955], ["S", 0.0125, 0.1511, 0.1255], ["W", 0.5127, 0.8177, 0.0587], ["S", 0.1803, 0.484, 0.9931], ["S", 0.1787, 0.4846, 0.1254], ["W", 0.5144, 0.3196, 0.0602], ["S", 0.1797, 0.9834, 0.997], ["S", 0.1807, 0.9847, 0.1271], ["W", 0.6796, 0.6513, 0.0591], ["S", 0.3474, 0.3188, 0.9956], ["S", 0.3486, 0.3207, 0.1268], ["W", 0.8467, 0.9846, 0.0591], ["S", 0.5132, 0.6504, 0.9929], ["S", 0.5145, 0.6535, 0.1253], ["W", 0.6791, 0.1513, 0.0573], ["S", 0.346, 0.8189, 0.9933], ["S", 0.3472, 0.8174, 0.1253], ["W", 0.847, 0.4861, 0.0588], ["S", 0.5103, 0.1527, 0.993], ["S", 0.5159, 0.1526, 0.125], ["W", 0.0139, 0.817, 0.0605], ["S", 0.6798, 0.4858, 0.994], ["S", 0.6813, 0.4865, 0.1256], ["W", 0.0136, 0.3186, 0.0593], ["S", 0.68, 0.9829, 0.9923], ["S", 0.6794, 0.9863, 0.1237], ["Tm", 0.7233, 0.8252, 0.3076], ["O", 0.276, 0.3318, 0.5671], ["Tm", 0.2903, 0.2917, 0.7464], ["Tm", 0.0473, 0.8423, 0.5585], ["O", 0.6056, 0.4002, 0.8729], ["O", 0.0468, 0.7539, 0.7463], ["Tm", 0.5448, 0.7518, 0.4216], ["O", 0.1793, 0.0539, 0.5974], ["O", 0.9561, 0.9182, 0.6664], ["O", 0.3812, 0.5578, 0.3688], ["Tm", 0.6825, 0.4251, 0.3315], ["O", 0.0298, 0.9326, 0.3129], ["Tm", 0.1187, 0.6557, 0.451], ["Tm", 0.4245, 0.9725, 0.4813], ["O", 0.3845, 0.1537, 0.5071], ["Tm", 0.2727, 0.0735, 0.3184], ["O", 0.7703, 0.2868, 0.3383], ["O", 0.3144, 0.3445, 0.4497], ["Tm", 0.788, 0.65, 0.4568], ["O", 0.7774, 0.2506, 0.5625], ["Tm", 0.6467, 0.6902, 0.5823], ["O", 0.1235, 0.7756, 0.6273], ["O", 0.5621, 0.8605, 0.3371], ["Tm", 0.6514, 0.0724, 0.6188], ["O", 0.4538, 0.2956, 0.3317], ["Tm", 0.352, 0.417, 0.2937], ["O", 0.5367, 0.1763, 0.6532], ["O", 0.6611, 0.4529, 0.4174], ["O", 0.2732, 0.7071, 0.8265], ["O", 0.1987, 0.0715, 0.7663], ["O", 0.3396, 0.5225, 0.7425], ["Tm", 0.0356, 0.7418, 0.3269], ["Tm", 0.0433, 0.5936, 0.6845], ["O", 0.8855, 0.552, 0.2896], ["Tm", 0.4149, 0.2268, 0.8549], ["Tm", 0.5253, 0.1079, 0.7419], ["O", 0.8557, 0.039, 0.34], ["Tm", 0.3693, 0.5015, 0.5127], ["Tm", 0.1727, 0.1605, 0.5007], ["O", 0.1825, 0.501, 0.4819], ["O", 0.7399, 0.2227, 0.7742], ["O", 0.2137, 0.0892, 0.4024], ["O", 0.0644, 0.8852, 0.8574], ["Tm", 0.7826, 0.4555, 0.5724], ["O", 0.0418, 0.468, 0.7538], ["O", 0.2056, 0.8159, 0.5148], ["Tm", 0.8278, 0.019, 0.5075], ["O", 0.5051, 0.1017, 0.4049], ["O", 0.0974, 0.4911, 0.6077], ["O", 0.8254, 0.492, 0.6588], ["O", 0.2306, 0.1996, 0.262], ["O", 0.4748, 0.9414, 0.5657], ["O", 0.2789, 0.6699, 0.6728], ["O", 0.4322, 0.0501, 0.832], ["O", 0.1098, 0.5738, 0.3626], ["Tm", 0.2295, 0.8825, 0.8124], ["O", 0.7383, 0.9161, 0.5842], ["Tm", 0.9996, 0.3737, 0.5376], ["O", 0.083, 0.2577, 0.7964], ["O", 0.2539, 0.8641, 0.3098], ["O", 0.5886, 0.4458, 0.5849], ["O", 0.322, 0.5934, 0.2587], ["O", 0.8449, 0.9167, 0.7853], ["O", 0.5861, 0.9373, 0.7028], ["O", 0.8228, 0.9393, 0.2334], ["O", 0.5878, 0.6511, 0.4897], ["O", 0.3288, 0.9119, 0.7311], ["O", 0.1192, 0.3285, 0.3201], ["Tm", 0.7065, 0.8838, 0.8555], ["O", 0.0016, 0.1807, 0.5488], ["Tm", 0.761, 0.8881, 0.6986], ["O", 0.4008, 0.3555, 0.6695], ["O", 0.5229, 0.7388, 0.8152], ["Tm", 0.284, 0.4769, 0.6489], ["Tm", 0.4122, 0.7627, 0.7397], ["Tm", 0.7405, 0.3977, 0.8126], ["O", 0.6406, 0.6714, 0.6721], ["Tm", 0.4078, 0.2337, 0.597], ["Tm", 0.9326, 0.251, 0.7392], ["Tm", 0.9835, 0.9796, 0.398], ["O", 0.7555, 0.7796, 0.3935], ["O", 0.9238, 0.5677, 0.8513], ["Tm", 0.6248, 0.4698, 0.6875], ["Tm", 0.2945, 0.7482, 0.5898], ["O", 0.8308, 0.6783, 0.549], ["Tm", 0.1499, 0.9288, 0.6905], ["O", 0.6117, 0.5788, 0.282], ["O", 0.5069, 0.294, 0.7656], ["O", 0.7342, 0.719, 0.8717], ["Tm", 0.1686, 0.3843, 0.4051], ["O", 0.9395, 0.2643, 0.2351], ["Tm", 0.8951, 0.7379, 0.8102], ["Tm", 0.3297, 0.7237, 0.3332], ["O", 0.417, 0.6349, 0.5834], ["Tm", 0.5591, 0.556, 0.8282], ["Tm", 0.6762, 0.0772, 0.3727], ["Tm", 0.0505, 0.069, 0.834], ["Tm", 0.9669, 0.409, 0.3014], ["Tm", 0.0257, 0.1193, 0.6291], ["O", 0.8449, 0.1098, 0.6701], ["O", 0.3478, 0.3871, 0.8338], ["Tm", 0.011, 0.126, 0.2702], ["O", 0.6536, 0.9714, 0.4523], ["O", 0.8806, 0.0824, 0.8798], ["O", 0.1277, 0.2793, 0.6864], ["O", 0.2146, 0.1484, 0.8965], ["Tm", 0.4508, 0.2607, 0.4252], ["Tm", 0.2026, 0.4778, 0.8105], ["O", 0.9734, 0.9404, 0.492], ["O", 0.9906, 0.7416, 0.4126], ["O", 0.0122, 0.1781, 0.4397], ["O", 0.7147, 0.5584, 0.7705], ["O", 0.3573, 0.7782, 0.4281], ["O", 0.9359, 0.5198, 0.5018], ["H", 0.3105, 0.6086, 0.2196], ["H", 0.6394, 0.5766, 0.2435], ["H", 0.8677, 0.2319, 0.2067], ["H", 0.8218, 0.9009, 0.1968], ["H", 0.3659, 0.74, 0.8434], ["H", 0.902, 0.1475, 0.9102], ["H", 0.93, 0.5844, 0.8913], ["H", 0.1843, 0.0609, 0.9165]]}, "structure_after_r2scan": {"lattice_angstrom": [[10.97, 0.0, 0.0], [-5.485, 9.5, 0.0], [0.0, 0.0, 23.743]], "sites_fractional": [["W", 0.2005, 0.6326, 0.059], ["S", 0.8682, 0.3008, 0.9914], ["S", 0.8647, 0.3001, 0.1221], ["W", 0.3678, 0.9663, 0.0599], ["S", 0.0356, 0.6352, 0.9926], ["S", 0.0335, 0.6315, 0.1252], ["W", 0.2018, 0.1334, 0.0607], ["S", 0.8691, 0.8002, 0.9927], ["S", 0.867, 0.7981, 0.124], ["W", 0.3677, 0.4665, 0.0595], ["S", 0.0363, 0.1325, 0.9945], ["S", 0.033, 0.133, 0.1259], ["W", 0.5328, 0.7986, 0.0589], ["S", 0.201, 0.466, 0.9927], ["S", 0.1992, 0.4651, 0.1251], ["W", 0.5354, 0.3013, 0.0591], ["S", 0.2016, 0.9662, 0.9951], ["S", 0.2013, 0.9659, 0.1267], ["W", 0.7004, 0.6326, 0.0584], ["S", 0.3676, 0.2999, 0.9942], ["S", 0.3697, 0.3015, 0.1262], ["W", 0.8671, 0.9663, 0.0589], ["S", 0.5329, 0.6317, 0.9925], ["S", 0.5348, 0.6334, 0.1253], ["W", 0.6993, 0.1326, 0.0569], ["S", 0.3668, 0.7999, 0.9929], ["S", 0.3671, 0.7984, 0.1255], ["W", 0.8672, 0.468, 0.0578], ["S", 0.5311, 0.1331, 0.9922], ["S", 0.5364, 0.1342, 0.1248], ["W", 0.0351, 0.7997, 0.0597], ["S", 0.7005, 0.4676, 0.9921], ["S", 0.702, 0.4676, 0.1251], ["W", 0.0337, 0.299, 0.0588], ["S", 0.6984, 0.9626, 0.9921], ["S", 0.6993, 0.9679, 0.1238], ["Tm", 0.7179, 0.8284, 0.307], ["O", 0.2596, 0.3323, 0.5685], ["Tm", 0.2824, 0.2981, 0.7479], ["Tm", 0.0421, 0.8446, 0.5577], ["O", 0.5958, 0.4088, 0.8755], ["O", 0.0389, 0.7644, 0.747], ["Tm", 0.5374, 0.7527, 0.421], ["O", 0.1699, 0.058, 0.5935], ["O", 0.9562, 0.9375, 0.6684], ["O", 0.377, 0.5614, 0.3684], ["Tm", 0.681, 0.431, 0.3314], ["O", 0.0339, 0.9425, 0.312], ["Tm", 0.1135, 0.6607, 0.4494], ["Tm", 0.4208, 0.9775, 0.4798], ["O", 0.3822, 0.1601, 0.5067], ["Tm", 0.2777, 0.0786, 0.3198], ["O", 0.7693, 0.2921, 0.3369], ["O", 0.308, 0.3486, 0.4502], ["Tm", 0.7858, 0.6564, 0.4574], ["O", 0.7659, 0.2617, 0.5619], ["Tm", 0.6356, 0.6925, 0.5834], ["O", 0.1185, 0.7839, 0.6286], ["O", 0.5581, 0.8666, 0.3359], ["Tm", 0.6465, 0.085, 0.6187], ["O", 0.4534, 0.3057, 0.3324], ["Tm", 0.3525, 0.4228, 0.2943], ["O", 0.5301, 0.1867, 0.6544], ["O", 0.6604, 0.4596, 0.4172], ["O", 0.2621, 0.7142, 0.8283], ["O", 0.1932, 0.079, 0.7717], ["O", 0.3374, 0.5292, 0.7449], ["Tm", 0.0318, 0.7448, 0.3237], ["Tm", 0.0346, 0.6001, 0.6854], ["O", 0.8817, 0.5537, 0.2853], ["Tm", 0.4048, 0.2334, 0.856], ["Tm", 0.5182, 0.116, 0.7431], ["O", 0.8507, 0.0409, 0.338], ["Tm", 0.3584, 0.5034, 0.5139], ["Tm", 0.1641, 0.1617, 0.4997], ["O", 0.1713, 0.502, 0.4806], ["O", 0.7317, 0.2289, 0.7768], ["O", 0.212, 0.0948, 0.4023], ["O", 0.0517, 0.8878, 0.8606], ["Tm", 0.773, 0.4649, 0.5736], ["O", 0.0357, 0.4758, 0.7546], ["O", 0.2029, 0.8202, 0.5143], ["Tm", 0.815, 0.0108, 0.508], ["O", 0.4971, 0.1062, 0.4014], ["O", 0.0849, 0.4903, 0.6101], ["O", 0.8147, 0.4979, 0.6606], ["O", 0.2347, 0.2051, 0.2614], ["O", 0.4713, 0.9495, 0.5653], ["O", 0.2708, 0.676, 0.6737], ["O", 0.4258, 0.0578, 0.8339], ["O", 0.1043, 0.5786, 0.3596], ["Tm", 0.2206, 0.8895, 0.8142], ["O", 0.7312, 0.9196, 0.5875], ["Tm", 0.9886, 0.3792, 0.538], ["O", 0.0697, 0.2651, 0.8003], ["O", 0.2507, 0.8664, 0.3067], ["O", 0.5766, 0.4529, 0.5852], ["O", 0.3314, 0.6028, 0.257], ["O", 0.84, 0.9301, 0.7855], ["O", 0.5812, 0.9506, 0.7046], ["O", 0.8289, 0.9352, 0.2311], ["O", 0.5817, 0.6572, 0.4903], ["O", 0.322, 0.9194, 0.7332], ["O", 0.1194, 0.3359, 0.3167], ["Tm", 0.697, 0.8981, 0.8528], ["O", 0.9862, 0.182, 0.5453], ["Tm", 0.7558, 0.899, 0.6954], ["O", 0.3894, 0.3567, 0.67], ["O", 0.508, 0.7457, 0.818], ["Tm", 0.2757, 0.4833, 0.6506], ["Tm", 0.4054, 0.7721, 0.7399], ["Tm", 0.7318, 0.4058, 0.8146], ["O", 0.6306, 0.6776, 0.6738], ["Tm", 0.3997, 0.2377, 0.5967], ["Tm", 0.9251, 0.2577, 0.7394], ["Tm", 0.98, 0.9816, 0.397], ["O", 0.7483, 0.7832, 0.3928], ["O", 0.916, 0.578, 0.8517], ["Tm", 0.6136, 0.4733, 0.6896], ["Tm", 0.2911, 0.7575, 0.5903], ["O", 0.8214, 0.6855, 0.5507], ["Tm", 0.144, 0.9381, 0.6915], ["O", 0.6134, 0.5833, 0.2819], ["O", 0.4996, 0.3044, 0.7675], ["O", 0.7219, 0.7321, 0.8714], ["Tm", 0.1618, 0.3858, 0.404], ["O", 0.9242, 0.2515, 0.2342], ["Tm", 0.8845, 0.7478, 0.8093], ["Tm", 0.3262, 0.7279, 0.3319], ["O", 0.4067, 0.6396, 0.5839], ["Tm", 0.5453, 0.5636, 0.8281], ["Tm", 0.6727, 0.0818, 0.3722], ["Tm", 0.0422, 0.0777, 0.8363], ["Tm", 0.9637, 0.411, 0.2981], ["Tm", 0.026, 0.1353, 0.6272], ["O", 0.84, 0.1231, 0.6673], ["O", 0.3343, 0.3902, 0.8376], ["Tm", 0.0138, 0.1274, 0.2711], ["O", 0.6426, 0.9757, 0.4523], ["O", 0.8738, 0.0866, 0.8877], ["O", 0.1202, 0.2861, 0.6899], ["O", 0.2052, 0.1375, 0.9009], ["Tm", 0.4484, 0.2696, 0.4262], ["Tm", 0.195, 0.4868, 0.8117], ["O", 0.9646, 0.9386, 0.4906], ["O", 0.9851, 0.7461, 0.4099], ["O", 0.0099, 0.1789, 0.4364], ["O", 0.7052, 0.5664, 0.7725], ["O", 0.3499, 0.7817, 0.4259], ["O", 0.9303, 0.534, 0.5024], ["H", 0.334, 0.6314, 0.2186], ["H", 0.6477, 0.5857, 0.2441], ["H", 0.8348, 0.1968, 0.2158], ["H", 0.8472, 0.8873, 0.2011], ["H", 0.357, 0.7444, 0.843], ["H", 0.8967, 0.1763, 0.9032], ["H", 0.9345, 0.6055, 0.8906], ["H", 0.1651, 0.0363, 0.9064]]}, "definitions": "The barrier for holes is the channel's valence edge less the insulator's, and that for electrons is the insulator's conduction edge less the channel's. By our own rule, the glass's valence edge passes over one filled level for every 20 anions, which in oxides usually puts it 0.2 to 0.7 eV under the highest, and with nitrogen can put it further. Its conduction edge passes over up to as many empty levels that are spread over fewer than ten atoms.", "run_times": ["r²SCAN and HSE06 on the channel in our DFT code, 2 runs (3 to 12 atoms): 22 to 28 s each on 16 vCPUs (AMD EPYC, Intel Xeon).", "melt, quench and vibrations of the glass with PET-MAD, 6 runs (100 atoms): 1,040 to 2,305 s each on 4 vCPUs (AMD EPYC, Intel Xeon).", "r²SCAN relaxation of the glass in our DFT code, 6 runs (100 atoms): 101 to 878 s each on 16 vCPUs (AMD EPYC, Intel Xeon).", "levels of the glass in our DFT code, once with HSE06 and twice with dielectric-dependent PBE0, 6 runs (100 atoms): 205 to 472 s each on 16 vCPUs (AMD EPYC, Intel Xeon).", "melt and quench of the film with PET-MAD, 16 runs (122 atoms): 722 to 2,474 s each on 4 vCPUs (AMD EPYC, Intel Xeon).", "relaxation of the sheet on the film with PET-MAD and D3, 16 runs (158 atoms): 423 to 664 s each on 4 vCPUs (AMD EPYC).", "r²SCAN+rVV10 relaxation of the stack in our DFT code, 16 runs (158 atoms): 76 to 179 s each on 16 vCPUs (AMD EPYC, Intel Xeon)."]}